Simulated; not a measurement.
{"formula": "Zn2FeTeO6", "space_group": "P1", "property": "refractive index and optical absorption", "method": {"name": "r²SCAN+U by independent particles, moved to HSE06's gap, without excitons, local fields, phonons or spin–orbit coupling", "program": "dft", "known_error": "We have no test on magnets, and in our tests on 54 other crystals with direct gaps over 1.2 eV, it missed the refractive index measured below the gap by 3% on average."}, "notes": ["In a magnet one shift for all transitions is crude, and those within an ion's own shell, which colour many such crystals, are missing. If p, d or f levels of Te form a band edge, spin–orbit coupling mixes them, which can brighten a weak or forbidden transition, though not one that parity forbids, and can shrink the spread between polarisations.", "The onsets share the error of HSE06's gap. In our tests on 44 magnetic insulators of 3d metals, HSE06 missed the measured gap, mostly an edge of absorption, by 0.7 eV on average, and was usually too wide.", "The remaining notes are on the crystal's structure and ground state.", "In our tests on oxides, the gap in r²SCAN with a U missed measured ones by 0.5 eV on average, and was about as often too wide as too narrow.", "r²SCAN+U can choose the wrong magnetic order, or give one to a crystal that really has none."], "caution": "Some of these results are doubtful; see the notes after them.", "structure": {"cell": {"a": 5.176, "b": 5.209, "c": 5.504, "alpha": 117.28, "beta": 91.23, "gamma": 119.25}, "sites": [["Zn", "1a", 0, 0, 0], ["Zn", "1a", 0.498, 0.9898, 0.4846], ["Fe", "1a", 0.2803, 0.5524, 0.8333], ["Te", "1a", 0.7881, 0.5673, 0.3566], ["O", "1a", 0.0412, 0.4496, 0.1406], ["O", "1a", 0.1621, 0.0302, 0.6164], ["O", "1a", 0.4153, 0.0996, 0.1469], ["O", "1a", 0.5868, 0.7402, 0.6212], ["O", "1a", 0.6809, 0.7222, 0.135], ["O", "1a", 0.8859, 0.451, 0.6206]], "relaxed_in": "r²SCAN+U (U = 2.5 eV on Fe)", "starting_structure": "a calculated one from the Alexandria database"}, "values": {"refractive_index_at_long_wavelengths": 2.05, "electronic_permittivity": 4.18, "refractive_index_at_589_nm": 2.11, "refractive_index_at_589_nm_by_polarisation": {"at 42° from c": 2.09, "at 27° from b": 2.11, "at 48° from a": 2.14}, "birefringence_at_long_wavelengths": 0.04, "birefringence_at_589_nm": 0.056, "abbe_number": null, "onset_of_direct_absorption_at_1_per_μm_eV": 2.81, "onset_above_band_gap_eV": 1.51, "onset_of_direct_absorption_at_10_per_μm_eV": 4.09, "direct_absorption_at_589_nm_per_μm": 0.26, "efficiency_of_an_ideal_solar_cell_0.5_μm_thick_by_direct_absorption_percent": 8.2}, "ground_state": {"method": "r²SCAN+U", "program": "dft", "energy_above_hull_meV_per_atom": 61, "magnetic_order": "antiferromagnetic"}, "notes_on_the_results": {"notes": ["Every transition is moved up by 0.51 eV, which makes the least direct gap 1.30 eV, as in HSE06. That is also its band gap.", "The transition across r²SCAN+U's least direct gap is weak: its Kane energy 2|p|²/m is 0.03 eV, as a mean over polarisations. The first transition at that point whose mean Kane energy is 1 eV or more lies 2.31 eV higher.", "Direct absorption that is under 1 per μm, but can still matter in a thick piece, begins at the least direct gap of 1.30 eV.", "Some polarisation reaches 1 per μm at 2.50 eV, and at 3.21 eV all of them do, a spread of 0.71 eV. The first polarisation lies at 49° from c and the last at 38° from a, 83° apart.", "Up to 8 eV, the mean ε₂, smoothed by 0.1 eV, has peaks of 0.65 at 3.3 eV and 2.2 at 4.6 eV.", "Light of 589 nm lies above the direct gap, so the index there is the real part of a complex one, which we haven't tested and which can change fast with the wavelength. The mean index rises by 0.0581 from 656 to 486 nm, for an Abbe number of 19.2, which doesn't count, since the crystal absorbs at or near those wavelengths.", "Sunlight (AM1.5G) offers 35.7 mA/cm² above the band gap of 1.30 eV, of which a film 500 nm thick on a mirror, with no reflection at its front, absorbs 9.2. With only the radiative loss of a perfect absorber with that gap, a film's efficiency would be 8.2%."]}, "run_times": {"this_property": ["HSE06 single point (20 atoms, 32 k-points, spin-polarised): 49 s on 16 vCPUs (AMD EPYC).", "r²SCAN+U single point with independent-particle optics (20 atoms, 196 k-points, 154 bands, k·p interpolation between the k-points, spin-polarised): 2.5 min on 16 vCPUs (AMD EPYC).", "r²SCAN+U single point with independent-particle optics (20 atoms, 196 k-points, 1 k-point for the optics, 35 empty bands, spin-polarised): 3.5 min on 16 vCPUs (AMD EPYC).", "Together these used 1.8 vCPU-hours."]}}